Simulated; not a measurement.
{"formula": "SrBiSe3", "space_group": "C2/m", "property": "refractive index and optical absorption", "method": {"name": "r²SCAN with spin–orbit coupling, by independent particles, with the shift that would give HSE06's gap without the coupling, and without excitons, local fields or phonons", "program": "dft", "known_error": "In our tests it missed 15 measured gaps of compounds of Tl, Pb or Bi by 0.4 eV on average, mostly too low, and eight refractive indices were 4% too high."}, "notes": ["Each transition is smeared by 0.1 eV, which limits how well an onset is placed.", "Local fields, which are strong in a molecule or a molecular ion, would lower the index most along its bonds, and can halve the birefringence.", "The remaining notes are on the crystal's structure and ground state.", "Without spin–orbit coupling, the gap in r²SCAN+rVV10 of a compound of Pb, Bi or Po can be far wider than the real one, as it is in PbTe and Bi₂Te₃.", "With spin–orbit coupling a gap in r²SCAN+rVV10 is usually too narrow, so it needn't be nearer the real one than the gap without."], "values": {"refractive_index_at_long_wavelengths": 3.42, "electronic_permittivity": 11.8, "refractive_index_at_589_nm": 3.27, "refractive_index_at_589_nm_by_polarisation": {"along b": 1.84, "along a": 3.73, "perpendicular to the ab plane": 4.24}, "birefringence_at_long_wavelengths": 0.759, "birefringence_at_589_nm": 2.401, "abbe_number": null, "onset_of_direct_absorption_at_1_per_μm_eV": 1.15, "onset_above_band_gap_eV": 0.04, "onset_of_direct_absorption_at_10_per_μm_eV": 1.33, "direct_absorption_at_589_nm_per_μm": 24, "efficiency_of_an_ideal_solar_cell_0.5_μm_thick_by_direct_absorption_percent": 31.6}, "structure": {"cell": {"a": 15.014, "b": 5.698, "c": 8.155, "beta": 113.26}, "sites": [["Sr", "4i", 0.1146, 0, 0.3129], ["Bi", "4i", 0.344, 0, 0.1216], ["Se", "4i", 0.1326, 0, 0.927], ["Se", "4i", 0.3371, 0, 0.4434], ["Se", "4i", 0.4531, 0, 0.8388]], "relaxed_in": "r²SCAN+rVV10", "starting_structure": "a calculated one from the Alexandria database"}, "ground_state": {"method": "r²SCAN+rVV10", "program": "dft", "energy_above_hull_meV_per_atom": 142, "magnetic_order": "none"}, "notes_on_the_results": {"notes": ["Every transition is moved up by 0.18 eV, which without the coupling would make the least direct gap 1.61 eV, as in HSE06. The coupling narrows r²SCAN's least direct gap by 0.48 eV, to 0.95 eV, which the shift makes 1.13 eV. It narrows r²SCAN's band gap by 0.45 eV, and the same change turns the 1.56 eV in HSE06 into 1.10 eV.", "Some polarisation reaches 1 per μm at 1.13 eV, and at 1.29 eV all of them do, a spread of 0.15 eV. The first polarisation lies along b and the last nearly perpendicular to the bc plane, 90° apart.", "Up to 8 eV, the mean ε₂, smoothed by 0.1 eV, has peaks of 11 at 1.5 eV and 12 at 2.7 eV.", "Light of 589 nm lies above the direct gap, so the index there is the real part of a complex one, which we haven't tested and which can change fast with the wavelength. The mean index doesn't rise from 656 nm to 486, where it is 3.57 and 3.42, so it has no Abbe number.", "The mean indices, the absorption, its onsets and the efficiency are from n and k averaged over the three principal polarisations, whose permittivities are the eigenvalues of the complex tensor. The electronic permittivity is the mean of those eigenvalues in the static limit, and so needn't be the mean index squared. At 589 nm the three polarisations have indices of 1.84, 3.85 and 4.14, and coefficients 4πk/λ of 38, 15 and 20 per μm. The principal polarisations aren't all linear here, so their indices differ from those of linear ones, which give the birefringence. The onsets that are given for single polarisations are for linear ones, which needn't be these. Where the polarisations differ much, a real film or powder can be far from their mean, depending on its grains' size and orientation.", "Sunlight (AM1.5G) offers 44.1 mA/cm² above the band gap of 1.10 eV, of which a film 500 nm thick on a mirror, with no reflection at its front, absorbs 42.3. With only the radiative loss of a perfect absorber with that gap, a film's efficiency would be 31.6%.", "Without the coupling, by the same functional and shift, absorption would reach 1 per μm at 1.65 eV, which is 0.09 eV above its band gap of 1.56 eV; the spread between polarisations would be 0.31 eV; at 589 nm the absorption would be 26 per μm and the index 4.19; a film's efficiency would be 27.9%.", "The remaining notes are on the crystal's structure and ground state.", "The crystal lies 142 meV per atom above another structure of this formula, one from the Materials Project in space group P2_12_12_1."]}, "run_times": {"this_property": ["r²SCAN single point, 2 runs (10 atoms): 17 s (36 k-points) and 41 s (135 k-points) on 4 vCPUs (Intel Xeon).", "r²SCAN single point with band energies, 2 runs (10 atoms, 36 k-points): 10 s (bands at 75 k-points) and 14 s (bands at 88 k-points) on 16 vCPUs (Intel Xeon).", "r²SCAN single point with band energies, 3 runs (10 atoms, 36 k-points): from 28 s (bands at 30 k-points) to 45 s (bands at 59 k-points) on 4 vCPUs (Intel Xeon), summing to 1.9 min.", "HSE06 single point with band energies (10 atoms, 48 k-points, bands at 4 k-points): 43 s on 16 vCPUs (Intel Xeon).", "r²SCAN+SOC single point with band energies (10 atoms, 36 k-points, with a search for the band edges over many further k-points): 14 s on 16 vCPUs (Intel Xeon).", "r²SCAN+SOC single point with independent-particle optics (10 atoms, 120 k-points, 960-point k-mesh for the optics, 278 bands): 6.9 min on 16 vCPUs (Intel Xeon).", "r²SCAN single point with independent-particle optics (10 atoms, 120 k-points, 960-point k-mesh for the optics, 139 bands): 95 s on 16 vCPUs (Intel Xeon).", "r²SCAN single point with independent-particle optics (10 atoms, 60 k-points, 139 bands, k·p interpolation between the k-points): 2.2 min on 4 vCPUs (Intel Xeon).", "Together these used 3.0 vCPU-hours."]}}